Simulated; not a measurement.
{"formula": "HgUI4", "space_group": "C2/c", "property": "Bader charges", "method": {"name": "r²SCAN+rVV10, with Bader's analysis of the density", "program": "our DFT code", "known_error": "In our tests on over 100 crystals, our DFT code's and VASP's mean charges of an element differed by 0.01 e in the median, and by about 0.3 e at most, in perchlorates, where our DFT code's match a calculation with all the electrons."}, "notes": ["Sites are numbered by element in the order of the structure's list, and are given only where an element's atoms differ by 0.05 e or more.", "A Bader charge is not an oxidation state: in a salt it's usually smaller, and in an alloy it also counts how the atoms share the space.", "Our own script averages the atoms' charges, and gives any maximum of the density on a bond between two like atoms of a non-metal or metalloid to those atoms.", "The values leave out spin–orbit coupling.", "The remaining notes are on the crystal's structure and ground state.", "A partly filled 5f shell has several states in r²SCAN, and a calculation can end in one that is up to 0.1 eV per atom above the lowest, with another gap and another ranking of the magnetic orders.", "The ground state's moments on uranium are the spins alone, without the orbital moments that spin–orbit coupling brings. The real moments on uranium, and their order, may be quite different, or they may vanish.", "r²SCAN puts the filled 5f levels of uranium too high and the empty ones too low, so the real gap may be much wider than r²SCAN's, as it was by 1.5 to 2 eV in our tests of three dioxides.", "r²SCAN+rVV10 can choose the wrong magnetic order, or give one to a crystal that really has none."], "caution": "The crystal's structure or ground state is in some doubt; see the notes after the results.", "structure": {"cell": {"a": 10.382, "b": 18.801, "c": 6.787, "beta": 130.32}, "sites": [["Hg", "4e", 0, -0.001, 0.25], ["U", "4e", 0, 0.6913, 0.25], ["I", "8f", 0.1457, 0.4137, 0.1525], ["I", "8f", 0.1649, 0.19, 0.1625]], "relaxed_in": "r²SCAN+rVV10", "starting_structure": "a calculated one from the Alexandria database"}, "values": {"mean_charges_e": {"Hg": 0.01, "U": 1.95, "I": -0.49}, "charges_of_unlike_sites_e": {"I1": -0.45, "I2": -0.53}, "mean_basin_volumes_Å3": {"Hg": 38.3, "U": 22.2, "I": 48.0}}, "ground_state": {"method": "r²SCAN+rVV10", "program": "our DFT code", "energy_above_hull_meV_per_atom": 117, "magnetic_order": "antiferromagnetic"}, "notes_on_the_results": {"notes": ["The remaining notes are on the crystal's structure and ground state.", "Against the structure on which the magnetic orders were first compared, the lowest one's relaxation strains the crystal by up to 1.7% and shifts atoms by up to 0.04 Å."]}, "run_times": {"this_property": ["Our DFT code, r²SCAN+rVV10 single point with Bader charges (12 atoms, 72 k-points, spin-polarised): 14 min on 16 vCPUs (Intel Xeon)."]}}